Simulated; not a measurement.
{"formula": "HfZr3O8", "space_group": "P1", "property": "point defect", "of": {"defect": "N on O's site", "site": ["O", "1a", 0.3392, 0.361, 0.4006]}, "method": {"name": "HSE06 supercell at one k-point, with the atoms relaxed from where r²SCAN left them after a search in PBEsol, and corrected for its size, with r²SCAN's changes of energy in a larger supercell of 192 atoms", "program": "VASP 6.6.1, with our DFT code for the band gap and the permittivities, and pydefect 0.10.1 for the correction", "known_error": "Only two deep acceptors' levels were checked, which were 0.06 and 0.13 eV deeper than measured; those tests had no larger supercell and no relaxation in the hybrid."}, "notes": ["The remaining notes are on the crystal's structure and ground state.", "The gap in r²SCAN is typically 20 to 30% too narrow, by our tests."], "caution": "Some of these results are doubtful; see the notes after them.", "structure": {"cell": {"a": 5.062, "b": 5.088, "c": 5.276, "alpha": 89.92, "beta": 89.98, "gamma": 89.85}, "sites": [["Hf", "1a", 0, 0, 0], ["Zr", "1a", 0.0015, 0.4996, 0.5627], ["Zr", "1a", 0.534, 0.9992, 0.501], ["Zr", "1a", 0.5339, 0.4999, 0.0624], ["O", "1a", 0.1996, 0.8585, 0.6688], ["O", "1a", 0.2, 0.3551, 0.8999], ["O", "1a", 0.3337, 0.8597, 0.1672], ["O", "1a", 0.3392, 0.361, 0.4006], ["O", "1a", 0.732, 0.7508, 0.8025], ["O", "1a", 0.7329, 0.2495, 0.7626], ["O", "1a", 0.8059, 0.7519, 0.3005], ["O", "1a", 0.807, 0.2502, 0.261]], "relaxed_in": "r²SCAN", "starting_structure": "an ordered model of a disordered alloy, made by putting other elements into a structure from the Materials Project or the Crystallography Open Database and relaxing it with the learned potential PET-OMat"}, "values": {"host_band_gap_eV": 5.56, "stable_charges": [3, 1, 0, -1], "further_charges_may_be_stable": true, "transition_levels": [{"charges": "+3/+1", "above_valence_band_eV": 1.71, "below_conduction_band_eV": 3.85}, {"charges": "+1/0", "above_valence_band_eV": 1.99, "below_conduction_band_eV": 3.56}, {"charges": "0/-1", "above_valence_band_eV": 2.17, "below_conduction_band_eV": 3.39}], "capture_of_a_carrier": {"charge_before": 0, "captures": "electron", "zero_phonon_line_eV": 3.39, "relaxation_energy_eV": 1.2, "mean_phonon_energy_meV": 55, "huang_rhys_factor": 21.7, "classical_barrier_to_nonradiative_capture_eV": 1.0, "emission_peak_if_radiative_eV": 2.19, "emission_width_at_300_K_eV": 0.68}}, "ground_state": {"method": "r²SCAN", "program": "our DFT code", "energy_above_hull_meV_per_atom": 18, "magnetic_order": "none"}, "notes_on_the_results": {"notes": ["Charges from +3 to −1 were calculated, in a supercell of 96 atoms whose images lie 10.6 Å apart. There, at one mean-value k-point, away from Γ, VASP relaxed 98 defect structures with PBEsol, and then, with r²SCAN, the best at each charge that the defect held. A relaxation stops, often at its first step in the second functional, once it is predicted to gain under 4 meV more in the first or 8 meV in the second, and that gain is counted. One that runs out of steps may have up to 50 meV left. The size correction (after Kumagai and Oba) uses a static permittivity of 21 to 27 by axis. Each of three sites of O had its own search through the charges. The numbers here are for the site O4, on which the defect costs least in r²SCAN, to within 0.05 eV, at a charge of 0. Of the eight sites that O has, only three were calculated.", "VASP then relaxed the perfect cell and five of the defect's structures in HSE06, on the same lattice. The perfect cell's atoms moved by up to 0.02 Å, which gained 0.04 eV, and the defect's structures were given the same moves beforehand. The valence-band top is the perfect cell's highest level, moved by r²SCAN's step from its k-point to the true top. The gap of 5.56 eV is HSE06's by our DFT code on r²SCAN's structure, plus the 0.02 eV by which relaxing widened it at the cell's k-point. These values leave out spin–orbit coupling, which hardly changes the ground state's gap.", "With r²SCAN, VASP also relaxed the states that are stable or nearly so in a larger supercell, of 192 atoms whose images lie 14.3 Å apart, and corrected them likewise. That changed their energies by +0.03 eV at +3, −0.05 eV at +2, −0.02 eV at +1, 0.00 eV at 0 and −0.01 eV at −1. HSE06 wasn't run in that cell, and its energies at those charges are given the same changes.", "As the Fermi level rises through the gap, the defect's charge goes from +3 to +1, then 0, then −1. (+3/+1) lies 1.71 eV above the valence-band top and 3.85 eV below the conduction-band bottom. It takes more than one electron at once, but there the charge +2 lies 0.06 eV higher, so near that a negative U isn't shown. (+1/0) lies 1.99 eV above the valence-band top and 3.56 eV below the conduction-band bottom. (0/−1) lies 2.17 eV above the valence-band top and 3.39 eV below the conduction-band bottom.", "Counting from the valence-band top, the study from r²SCAN's energies, in HSE06's gap of 5.54 eV on r²SCAN's structure, has (+3/+2) at 1.48 eV; (+2/+1) at 1.64 eV; (+1/0) at 1.67 eV; (0/−1) at 2.17 eV.", "At a charge of −1, it has 3 Zr at 2.00 to 2.07 Å, where O had 3 Zr at 2.04 to 2.16 Å. At a charge of 0, with one unpaired electron and 72% of the atoms' spin on one N, it has 3 Zr at 2.11 to 2.20 Å, where O had 3 Zr at 2.04 to 2.16 Å. At a charge of +1, it has 1 O at 1.50 Å and 3 Zr at 2.16 to 2.26 Å, where O had 3 Zr at 2.04 to 2.16 Å, and lies 0.4 Å off the site, and one O atom has moved 0.9 Å towards the defect's site. At a charge of +3, it has 2 O at 1.44 Å and 2 Zr at 2.17 to 2.20 Å, where O had 3 Zr at 2.04 to 2.16 Å (of which 1 Zr is now 3.81 Å away), and lies 1.5 Å off the site.", "The defect's own relaxation in HSE06 gained 0.02 eV at +3, 0.02 eV at +2, 0.01 eV at +1, 0.01 eV at 0 and 0.00 eV at −1.", "At a charge of 0 the defect can capture an electron from the conduction-band bottom, which frees 3.39 eV. The atoms then move, by 2.3 amu^½ Å in mass-weighted distance, and give 1.20 eV to phonons, so the emission peaks at 2.19 eV. Of that relaxation, 0.33 eV is the correction for the cell's size, mostly for the ions' polarisation beyond it. The motion and its forces are only those within the cell. By the forces that set off that motion, the phonons' mean energy is 55 meV, and so the Huang–Rhys factor is 22. That makes the band 0.61 eV wide at half its height in the cold, and 0.68 eV at 300 K. The two states' parabolas cross 1.00 eV up, which is the classical barrier to capture without light. Any error in HSE06's gap passes into these energies. Stiff modes rule the phonons' mean energy, so the Huang–Rhys factor is a lower bound. In our one test, HSE06 put the emission of C in GaN 0.6 eV too low.", "The levels on the other sites are only for information, and are from r²SCAN's energies in the first supercell, counted from HSE06's valence-band top. On O6 it costs 0.32 eV less in mid-gap, and has (+3/−1) at 1.65 eV. On O7 it costs 0.33 eV less in mid-gap, and has (+3/+2) at 1.43 eV; (+2/−1) at 1.64 eV.", "No charge more positive than +3 was calculated, though it may reach one, so a level may be missing. Only the nearest neighbours are listed, so longer bonds may be left out. An element's sites are numbered in the order in which the structure lists them.", "The charge 0 is stable by only 0.09 eV, which is within this method's error, so it may not be stable at all. HSE06 often makes so wide a gap too narrow, by a few tenths of an eV or, in the widest, by over 2 eV, so levels may lie further from one edge or both than is given, and one just inside the true gap may be missed."]}, "run_times": {"this_property": ["Our DFT code, r²SCAN single point (12 atoms, 72 k-points): 7 s on 4 vCPUs (AMD EPYC 9R45).", "Our DFT code, HSE06 single point with band energies (12 atoms, 36 k-points, bands at 8 k-points): 76 s on 16 vCPUs (AMD EPYC).", "Our DFT code, r²SCAN single point with band energies (12 atoms, 128 k-points, bands at 4 k-points): 14 s on 4 vCPUs (Intel Xeon 6975P-C).", "Our DFT code, r²SCAN DFPT Γ-point phonons, permittivity and Born charges with their ground state (12 atoms, 72 k-points, further k-points of its own for the field's response): 3.4 min on 4 vCPUs (Intel Xeon Platinum 8259CL).", "pydefect, finite-size charge corrections, 111 runs: 1 to 3 s each on 4 vCPUs, summing to 4.4 min.", "Its runs, timed or not, include those on the perfect crystal, and the semilocal search for the defect's structures."]}}